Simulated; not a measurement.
{"formula": "MgAu2Ga", "space_group": "P6_3/mmc", "property": "surface energy and work function", "of": {"face": "(1 0 -1 2)", "terminations": ["MgAu, with 2 Ga at 0.46 Å beneath it as cut", "2 Au, with MgAu at 0.97 Å beneath it as cut"]}, "method": {"name": "r²SCAN on a slab", "program": "dft", "known_error": "In our r²SCAN tests, work functions were 0.2 eV too low on average and up to 0.7 (37 faces of 16 crystals), and five elements' mean surface energies within 21% of measurement; compounds' are untested."}, "notes": ["The surface stress is rough: in our test on one face of a metal, it went from 0.8 to 1.9 N/m with the mesh and the thickness.", "The slab's two sides differ, so its energy and stress are their means, and any pair of numbers is in the order of the terminations.", "The slab is bare and stoichiometric. A learned potential (PET-OMat) chose its cut and starting positions, from which r²SCAN relaxed it, with its middle held. A reconstruction may have been missed, and no other thickness was tried.", "The values leave out spin–orbit coupling."], "caution": "Some of these results are doubtful; see the notes after them.", "values": {"mean_surface_energy_J_per_m2": 0.97, "work_function_eV": [4.02, 4.59], "mean_tensile_surface_stress_averaged_over_directions_N_per_m": 1.0, "outer_atoms_move_out_from_slab_middle_A": [{"Mg": -0.36, "Au": -0.15}, {"Au": {"least": -1.3, "greatest": -0.23}}]}, "structure": {"cell": {"a": 4.387, "c": 8.682}, "sites": [["Mg", "2c", "1/3", "2/3", 0.25], ["Au", "4f", "1/3", "2/3", 0.5897], ["Ga", "2a", 0, 0, 0]], "relaxed_in": "r²SCAN", "starting_structure": "a measured one from the Crystallography Open Database", "slab": {"atoms": 32, "thickness_A": 11.4, "surface_cell": {"a": 4.39, "b": 11.54, "gamma": 90.0}}}, "ground_state": {"method": "r²SCAN", "program": "dft", "energy_above_hull_meV_per_atom": 0, "magnetic_order": "none"}, "notes_on_the_results": {"notes": ["Relaxing moves Ga atoms by up to 2.1 Å, so the values are of a face that has rearranged, and may no longer end as it was cut.", "The cut breaks 15.8 Mg–Au (2.89 to 2.95 Å), 11.9 Mg–Ga (3.34 Å), 9.9 Au–Ga (2.65 Å) and 7.9 Au–Au (2.78 to 2.97 Å) bonds per nm², for the two new faces together.", "Another cut of this face gives 0.99 J/m²."]}, "run_times": {"this_property": ["The learned potential PET-OMat, first guess at the structure, which DFT may not use (8 atoms): 7 s on 4 vCPUs (AMD EPYC).", "The learned potential PET-OMat, screening and relaxations of candidate slabs, 3 runs (at most 112 atoms): from 49 s (1 face) to 8.3 min (13 faces) on 16 vCPUs, summing to 10 min.", "r²SCAN relaxation in a fixed cell, 7 runs (cell with vacuum): from 24 s (16 atoms, 81 k-points, 6 steps) to 2.0 min (32 atoms, 45 k-points, 6 steps) on 16 vCPUs (AMD EPYC), summing to 8.5 min.", "r²SCAN single point, 8 runs: from 14 s (16 atoms, 169 k-points, cell with vacuum) to 2.0 min (32 atoms, 104 k-points, cell with vacuum) on 16 vCPUs (AMD EPYC), summing to 8.4 min.", "r²SCAN single point, 3 runs (8 atoms): from 25 s (1,352 k-points) to 2.2 min (1,495 k-points) on 4 vCPUs (AMD EPYC), summing to 4.0 min.", "Together these used 7.4 vCPU-hours.", "These runs were for 7 cuts of its faces together."]}}